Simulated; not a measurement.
{"formula": "Fr2NaTbI6", "space_group": "Fm-3m", "property": "refractive index and optical absorption", "method": {"name": "r²SCAN+rVV10 by independent particles, moved to HSE06's gap, without excitons, local fields, phonons or spin–orbit coupling", "program": "our DFT code", "known_error": "We have no test with 4f electrons held in the core, and in our tests on 54 other crystals with direct gaps over 1.2 eV, it missed the refractive index measured below the gap by 3% on average."}, "notes": ["If p, d or f levels of I form a band edge, spin–orbit coupling mixes them, which can brighten a weak or forbidden transition, though not one that parity forbids. The 4f electrons of Tb are held in the core, so every transition from or to them is missing, and the real crystal can absorb light below these onsets.", "The onsets rest on HSE06's gap, which is too narrow in such halides, and leave out excitons, which lower a real edge and so take back part of that error. In our tests on five, that gap lay from 1.5 eV under the measured edge of absorption to 0.3 above it.", "The remaining notes are on the crystal's structure and ground state.", "Nearly all the compounds of Fr from which the hull is built are copies of like elements' compounds, so a missing competing phase is likelier than usual.", "Tb is calculated as trivalent, with its 4f electrons held in the core, so their moment and levels are left out. Its PAW file is pslibrary's, regenerated with an added f projector that was set by agreement with VASP.", "The gap in r²SCAN+rVV10 is usually too narrow, but the 4f levels that are left out, above all Pr's and Tb's, can really lie inside a wide gap, and make the real one narrower still.", "With spin–orbit coupling a gap in r²SCAN+rVV10 is usually too narrow, so it needn't be nearer the real one than the gap without.", "The ground state's values with spin–orbit coupling are our DFT code's without it, plus the changes that VASP finds in r²SCAN, since our DFT code can't add it with our PAW files that hold 4f electrons in the core."], "caution": "Some of these results are doubtful; see the notes after them.", "values": {"refractive_index_at_long_wavelengths": 1.92, "electronic_permittivity": 3.67, "refractive_index_at_589_nm": 1.98, "abbe_number": 20, "onset_of_direct_absorption_at_1_per_μm_eV": 4.36, "onset_above_band_gap_eV": 0.18, "onset_of_direct_absorption_at_10_per_μm_eV": 4.53, "direct_absorption_at_589_nm_per_μm": 0, "efficiency_of_an_ideal_solar_cell_0.5_μm_thick_by_direct_absorption_percent": 0.0}, "structure": {"cell": {"a": 12.147}, "sites": [["Fr", "8c", 0.25, 0.25, 0.25], ["Na", "4a", 0, 0, 0], ["Tb", "4b", 0.5, 0.5, 0.5], ["I", "24e", 0.2528, 0, 0]], "relaxed_in": "r²SCAN+rVV10", "starting_structure": "a guess, made by putting other elements into another crystal's structure, with its cell estimated from like compounds, by learned potentials and a fit to DFT's volumes"}, "ground_state": {"method": "r²SCAN+rVV10", "program": "our DFT code", "energy_above_hull_meV_per_atom": 4, "magnetic_order_without_4f_moments": "none"}, "notes_on_the_results": {"notes": ["Every transition is moved up by 0.59 eV, which makes the least direct gap 4.19 eV, as in HSE06. That is also its band gap.", "The transition across r²SCAN+rVV10's least direct gap, at Γ, is forbidden or nearly so: its Kane energy 2|p|²/m is under 0.01 eV. The first transition at that point whose mean Kane energy is 1 eV or more lies 0.24 eV higher.", "Up to 11 eV, the mean ε₂, smoothed by 0.1 eV, has peaks of 4.7 at 4.8 eV, 6.7 at 7.3 eV and 3.9 at 9.9 eV.", "Spin–orbit coupling, which is left out, narrows the least direct gap by an estimated 0.25 eV, and may move the onsets by as much.", "The remaining notes are on the crystal's structure and ground state.", "The ground state's band edges weren't searched for again with spin–orbit coupling, so its gap with that may be too wide."]}, "run_times": {"this_property": ["Our DFT code, HSE06 single point with band energies (10 atoms, 16 k-points, bands at 2 k-points): 82 s on 32 vCPUs (Intel Xeon).", "Our DFT code, r²SCAN+rVV10 single point with independent-particle optics, 2 runs (10 atoms, 4×4×4 k-mesh): 66 s (1 k-point for the optics, 38 empty bands) and 6.5 min (79 empty bands, k·p interpolation between the k-points) on 4 vCPUs (Intel Xeon).", "Together these used 74 vCPU-minutes."]}}